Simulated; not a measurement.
{"formula": "Ga2Te5", "space_group": "I4/m", "property": "point defect", "of": {"defect": "Sb on Te's site", "site": ["Te", "8h", 0.1855, 0.3303, 0]}, "method": {"name": "DD-RSH-CAM supercell at one k-point, with the atoms held where r²SCAN+rVV10 left them after a search in PBEsol, and corrected for its size", "program": "VASP 6.6.1, with our DFT code for the band gap and the permittivities, and pydefect 0.10.1 for the correction", "known_error": "Four deep acceptors' levels were 0.4 to 1.2 eV deeper than measured."}, "notes": ["Charges from +1 to −1 were calculated, in a supercell of 56 atoms whose images lie 13.2 Å apart. There, at one mean-value k-point, away from Γ, VASP relaxed seven defect structures with PBEsol, and then, with r²SCAN+rVV10, the best at each charge that the defect held. A relaxation stops, often at its first step in the second functional, once it is predicted to gain under 4 meV more in the first or 8 meV in the second, and that gain is counted. One that runs out of steps may have up to 50 meV left. The size correction (after Kumagai and Oba) uses a static permittivity of 13 to 27 by axis. Of two sites it is on the one that is lowest at a charge of −1, by 0.03 eV in PBEsol. Its other charges were started only there, and on another site its levels may differ.", "Only the nearest neighbours are listed, so longer bonds may be left out.", "The remaining notes are on the crystal's structure and ground state.", "Without spin–orbit coupling, a narrow gap in r²SCAN+rVV10 of a compound of Sb, Te, Hg or Tl can be too wide as well as too narrow."], "caution": "Some of these results are doubtful; see the notes after them.", "structure": {"cell": {"a": 8.004, "c": 6.862}, "sites": [["Ga", "4d", 0, 0.5, 0.25], ["Te", "2a", 0, 0, 0], ["Te", "8h", 0.1855, 0.3303, 0]], "relaxed_in": "r²SCAN+rVV10", "starting_structure": "a calculated one from the Materials Project"}, "values": {"host_band_gap_eV": 1.55, "stable_charges": [0, -1], "transition_levels": [{"charges": "0/-1", "above_valence_band_eV": null, "below_conduction_band_eV": null}]}, "ground_state": {"method": "r²SCAN+rVV10", "program": "our DFT code", "energy_above_hull_meV_per_atom": 0, "magnetic_order": "none"}, "notes_on_the_results": {"notes": ["VASP then ran DD-RSH-CAM on two of the defect's structures and on the perfect cell, with the atoms held. Those are the states that were stable in r²SCAN or might become so, and the hybrid hasn't tested any other charge. The valence-band top is the perfect cell's highest level, moved by r²SCAN's step from its k-point to the true top, and the gap of 1.5 eV is DD-RSH-CAM's by our DFT code. These values leave out spin–orbit coupling, which narrows the ground state's gap by 0.05 eV. DD-RSH-CAM's share of exact exchange falls from 100% at short range to 8% at long range, which is the inverse of the crystal's electronic permittivity, and is half way between at 0.4 Å.", "A carrier is widely spread in the hybrid. In so small a cell its exchange with itself and the size correction then make its level too deep, so that isn't settled. In our tests such acceptors came out 0.15 to 0.35 eV deeper than measured.", "As the Fermi level rises through the gap, the defect's charge goes from 0 to −1. (0/−1) isn't settled, and came out 0.32 eV above the valence-band top and 1.22 eV below the conduction-band bottom. No positive state was found to be stable in the gap.", "Counting from the valence-band top, the study from r²SCAN+rVV10's energies, in HSE06's gap of 1.5 eV, has (0/−1) not settled.", "At a charge of −1, it has 2 Ga at 2.65 Å and 1 Te at 2.87 Å, where Te had 2 Ga at 2.64 Å and 1 Te at 3.03 Å. At a charge of 0, with one unpaired electron and 39% of the atoms' spin on one Te and one Sb, it has 2 Ga at 2.66 Å and 1 Te at 2.88 Å, where Te had 2 Ga at 2.64 Å and 1 Te at 3.03 Å.", "At a charge of 0 a carrier has a wide orbital, which in so small a cell gains up to 0.12 eV too much by exchange with itself, so it may be bound that much less. At a charge of 0 the structure wasn't relaxed in the hybrid, and may spread the hole too far in so polar a crystal, so its level may be deeper.", "The remaining notes are on the crystal's structure and ground state.", "Only estimates put some other structures of this formula higher, so one may still be lower. They rest on stored DFT results in our DFT code's r²SCAN, shifted by a fit to the scale of our DFT code's r²SCAN+rVV10. Only the shift depends on structures that a learned potential relaxed."]}, "run_times": {"this_property": ["Our DFT code, r²SCAN DFPT permittivity and Born charges with their ground state (7 atoms, 96 k-points, 7×7×7 k-mesh for the density and further k-points of its own for the field's response): 41 s on 16 vCPUs (AMD EPYC).", "Our DFT code, RPA@r²SCAN dielectric matrix at one q-point with its ground state (7 atoms, 3 k-points, 917 empty bands, 150 eV screening cutoff): 13 s on 16 vCPUs (AMD EPYC).", "Our DFT code, DD-RSH-CAM single point (7 atoms, 4×4×4 k-mesh): 33 s on 16 vCPUs (AMD EPYC).", "Our DFT code, DD-RSH-CAM's screened stand-in single point with band energies (7 atoms, 4×4×4 k-mesh, bands at 4 k-points): 80 s on 16 vCPUs (AMD EPYC).", "Our DFT code, r²SCAN single point, 2 runs (7 atoms): 4 s (45 k-points) and 6 s (192 k-points) on 4 vCPUs (AMD EPYC).", "Our DFT code, r²SCAN single point with band energies, 3 runs (7 atoms): from 6 s (45 k-points, bands at 30 k-points) to 7 s (108 k-points, bands at 4 k-points) on 4 vCPUs (AMD EPYC), summing to 20 s.", "Our DFT code, HSE06 single point with band energies (7 atoms, 4×4×4 k-mesh, bands at 3 k-points): 37 s on 16 vCPUs (AMD EPYC).", "Our DFT code, r²SCAN DFPT Γ-point phonons, permittivity and Born charges with their ground state (7 atoms, 96 k-points, 7×7×7 k-mesh for the density and further k-points of its own for the field's response): 48 s on 16 vCPUs (AMD EPYC).", "pydefect, finite-size charge corrections, 8 runs: 2 s each on 4 vCPUs, summing to 16 s.", "Its runs, timed or not, include those on the perfect crystal, and the semilocal search for the defect's structures."]}}